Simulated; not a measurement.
{"formula": "Mg2TaN3", "space_group": "C2/m", "property": "Seebeck coefficient against doping and temperature", "of": {"carriers": "electrons"}, "method": {"name": "Boltzmann equation at a constant relaxation time, on HSE06's bands with spin–orbit coupling, as our own script fitted them to its levels and r²SCAN's", "program": "The DFT code and BoltzTraP2 26.3.1"}, "notes": ["BoltzTraP2 interpolated the bands from 432 k-points that symmetry leaves distinct, and misses further points near the edges by about 1 meV.", "Each mass is that of one parabolic band with as many electrons and the same conductivity or Seebeck coefficient.", "The values without an axis are for grains of all orientations side by side. In so low a symmetry the axes are the conductivity's principal ones, which are found anew at each doping and temperature.", "While one sign of carrier conducts, the coefficient depends on how the relaxation time changes with energy, and not on its length. The second set of values has scattering in proportion to the density of states, which in doped crystals missed measurements by more, nearly always falling short, and sometimes had the wrong sign.", "Doping only moves the Fermi level in the static crystal's bands, which is crude at 10²¹ per cm³. Phonon drag and polarons are left out, and whether the crystal can be so doped or so heated isn't calculated.", "The remaining notes are on the crystal's structure and ground state.", "The gap in r²SCAN is typically 20 to 30% too narrow, by our tests."], "caution": "Some of these results are doubtful; see the notes after them.", "values": {"net_doping_per_cm3": [1e+18, 1e+19, 1e+20, 1e+21], "seebeck_coefficient_microvolt_per_K": {"300 K": [-398, -208, -69, -41], "600 K": [-499, -305, -145, -74], "900 K": [-581, -385, -213, -100]}, "seebeck_coefficient_with_scattering_by_density_of_states_microvolt_per_K": {"300 K": [-348, -164, -37, -24], "600 K": [-435, -241, -71, -26], "900 K": [-489, -292, -111, -29]}, "seebeck_coefficient_by_axis_microvolt_per_K": {"best conducting": {"300 K": [-398, -208, -68, -42], "600 K": [-496, -302, -139, -75], "900 K": [-574, -378, -204, -101]}, "second": {"300 K": [-398, -208, -68, -31], "600 K": [-496, -301, -136, -60], "900 K": [-568, -372, -196, -86]}, "third": {"300 K": [-398, -208, -74, -53], "600 K": [-524, -332, -195, -91], "900 K": [-644, -449, -279, -117]}}, "conductivity_over_relaxation_time_1e18_per_ohm_m_s": {"300 K": [0.069, 0.69, 6.4, 50], "600 K": [0.066, 0.65, 6.2, 48], "900 K": [0.061, 0.61, 5.8, 46]}, "conductivity_over_relaxation_time_by_axis_1e18_per_ohm_m_s": {"best conducting": {"300 K": [0.094, 0.93, 8.7, 59], "600 K": [0.089, 0.88, 8.2, 58], "900 K": [0.08, 0.8, 7.4, 56]}, "second": {"300 K": [0.092, 0.91, 8.5, 50], "600 K": [0.086, 0.86, 8.0, 48], "900 K": [0.077, 0.76, 7.1, 46]}, "third": {"300 K": [0.022, 0.22, 2.0, 39], "600 K": [0.022, 0.22, 2.3, 38], "900 K": [0.025, 0.26, 2.8, 36]}}, "fermi_level_above_the_conduction_band_bottom_eV": {"300 K": [-0.05, 0.02, 0.15, 0.43], "600 K": [-0.17, -0.04, 0.13, 0.42], "900 K": [-0.31, -0.12, 0.09, 0.4]}, "conductivity_mass_in_electron_masses": {"300 K": [0.41, 0.41, 0.44, 0.57], "600 K": [0.43, 0.43, 0.46, 0.58], "900 K": [0.46, 0.47, 0.49, 0.61]}, "seebeck_mass_in_electron_masses": {"300 K": [0.48, 0.48, 0.51, 1.4], "600 K": [0.52, 0.53, 0.63, 1.3], "900 K": [0.66, 0.67, 0.77, 1.2]}, "highest_power_factor_over_relaxation_time_1e10_W_per_m_K2_s": {"300 K": 9.3, "600 K": 28, "900 K": 48}, "doping_at_that_power_factor_per_cm3": {"300 K": 7e+20, "600 K": 7e+20, "900 K": 8e+20}, "seebeck_coefficient_at_that_power_factor_microvolt_per_K": {"300 K": -51, "600 K": -87, "900 K": -114}, "with_a_coefficient_of_at_least_100_microvolt_per_K": {"highest_power_factor_over_relaxation_time_1e10_W_per_m_K2_s": {"300 K": 3.4, "600 K": 26}, "doping_at_that_power_factor_per_cm3": {"300 K": 3e+19, "600 K": 5e+20}, "seebeck_coefficient_at_that_power_factor_microvolt_per_K": {"300 K": -129, "600 K": -101}}, "gap_of_these_bands_eV": 2.11}, "structure": {"cell": {"a": 5.35, "b": 9.251, "c": 5.351, "beta": 109.64}, "sites": [["Mg", "2a", 0, 0, 0], ["Mg", "2d", 0, 0.5, 0.5], ["Mg", "4g", 0, 0.3372, 0], ["Ta", "4h", 0, 0.168, 0.5], ["N", "4i", 0.2308, 0, 0.7377], ["N", "8j", 0.2479, 0.1743, 0.2672]], "relaxed_in": "r²SCAN", "starting_structure": "a guess, made by putting other elements into another crystal's structure, and relaxing or resizing it with learned potentials"}, "ground_state": {"method": "r²SCAN", "program": "dft", "energy_above_hull_meV_per_atom": 0, "magnetic_order": "none"}, "notes_on_the_results": {"notes": ["The bands are r²SCAN's, corrected by a fit to HSE06's own levels at 56 k-points. Near the edges the fit misses a point that is left out of it by about 2 meV, on average.", "The bands have a gap of 2.11 eV, against a gap of 1.51 eV in r²SCAN with spin–orbit coupling.", "Within 0.3 eV of their bottom, the conduction bands have minima at the zone-boundary point k = (0, 1, 0) (one valley) and at the zone-boundary point k = (0.5, 0.5, −0.5) (2 valleys, 0.28 eV higher). Here k is in the reciprocal axes of the conventional cell. Valleys with a barrier of under 15 meV between them count as one.", "The highest power factor is sought among the dopings of 10¹⁷ to 10²¹ per cm³ that give the coefficient the carriers' own sign, and leave the Fermi level within 0.5 eV of the gap. At 300 and 600 K its coefficient is under 100 μV/K in size, so the carriers' own conduction of heat would leave a poor thermoelectric."], "on_the_method": {"known_error": "In our only tests with gaps over 1 eV in r²SCAN, on three oxides and TiCoSb, whose gaps reach 2.2 eV, it fell short of all 14 measured coefficients, typically by a third."}}, "run_times": {"this_property": ["r²SCAN+SOC single point with band energies, 6 runs (12 atoms, 84 k-points): from 9 s (bands at 10 k-points) to 22 s (bands at 121 k-points) on 16 vCPUs (AMD EPYC), summing to 90 s.", "Gaussian-process model of a hybrid's correction to the bands, 3 runs: 1 to 2 s each on 4 vCPUs (AMD EPYC), summing to 5 s.", "HSE06+SOC single point with band energies, 2 runs (12 atoms, 3×3×3 k-mesh, light settings): 63 s (bands at 20 k-points) and 79 s (bands at 26 k-points) on 16 vCPUs (AMD EPYC).", "BoltzTraP2, band interpolation and Boltzmann transport (12 atoms, 7 bands, 432 irreducible k-points): 7 s on 4 vCPUs (AMD EPYC).", "BoltzTraP2, band interpolation and search for valleys (12 atoms, 7 bands, 432 irreducible k-points): 4 s on 4 vCPUs (AMD EPYC).", "Together these used 63 vCPU-minutes."]}}